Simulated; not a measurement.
{"formula": "MoGaAl4", "space_group": "Cmc2_1", "property": "Bader charges", "method": {"name": "r²SCAN, with Bader's analysis of the density", "program": "our DFT code", "known_error": "In our tests on over 100 crystals, our DFT code's and VASP's mean charges of an element differed by 0.01 e in the median, and by about 0.3 e at most, in perchlorates, where our DFT code's match a calculation with all the electrons."}, "notes": ["Sites are numbered by element in the order of the structure's list, and are given only where an element's atoms differ by 0.05 e or more.", "A Bader charge is not an oxidation state: in a salt it's usually smaller, and in an alloy it also counts how the atoms share the space.", "Our own script averages the atoms' charges, and gives any maximum of the density on a bond between two like atoms of a non-metal or metalloid to those atoms.", "Electrons between the atoms, as in an electride, count as an atom's unless the density has a maximum there."], "structure": {"cell": {"a": 3.621, "b": 12.563, "c": 8.072}, "sites": [["Mo", "4a", 0, 0.156, 0], ["Ga", "4a", 0, 0.3341, 0.2478], ["Al", "4a", 0, 0.0038, 0.2587], ["Al", "4a", 0, 0.1839, 0.5028], ["Al", "4a", 0, 0.3313, 0.7551], ["Al", "4a", 0, 0.496, 0.0057]], "relaxed_in": "r²SCAN", "starting_structure": "a calculated one from the Alexandria database"}, "values": {"mean_charges_e": {"Mo": -1.46, "Ga": -0.81, "Al": 0.57}, "charges_of_unlike_sites_e": {"Al1": 0.39, "Al2": 0.67, "Al3": 0.58, "Al4": 0.63}, "mean_basin_volumes_Å3": {"Mo": 23.1, "Ga": 18.3, "Al": 12.6}}, "ground_state": {"method": "r²SCAN", "program": "our DFT code", "energy_above_hull_meV_per_atom": 104, "magnetic_order": "none"}, "run_times": {"this_property": ["Our DFT code, r²SCAN single point with Bader charges (12 atoms, 450 k-points): 88 s on 4 vCPUs (Intel Xeon)."]}}